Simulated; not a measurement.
{"material": "amorphous SiO₂/largely crystalline HfO₂ with an oxide layer of 75% Y and 25% Mo", "family": "dipole layers between amorphous silica and largely crystalline hafnia", "design": {"dopant": "Y", "codopant": "Mo", "share": 25}, "added_cations_1e14_per_cm2": {"Mo": 1.81, "Y": 5.44}, "method": "Learned potentials made this structure. NEP89 quenched the two films, and PET-MAD relaxed them, and then, with every mass set to 25 u, melted the middle of the stack at 5000 K, held it at 3200 K for 4.5 ps, cooled it to 1400 K in 9 ps and then to 100 K, and relaxed it. r²SCAN at 500 eV (PAW, Γ point, dipole correction) then relaxed it for up to 12 steps, towards 0.12 eV/Å. Atoms tagged 0 stayed where the potentials put them, and those tagged 2 moved as one body. The undoped stacks' and crystalline oxides' values were calculated beforehand in the DFT code, with the same PAW files. A threshold shift is the vacuum step of a blank, which is the same stack with a layer of HfO₂, less this stack's.", "check_against_measurements": "This method missed its check: for six elements, differences between mean shifts were 0.32 V off, where 0.25 was allowed and predicting no change gives 0.44. That supports a large change's direction, and not its size. The other quantities are unchecked. No measured shift was compared for Mo. Measured with Y alone, in other stacks: −0.14 V for 0.1 nm of its oxide, and −0.22 V for 0.7 nm (Zheng et al., IEEE Transactions on Electron Devices, 2022).", "limits": "There is no silicon channel, gate metal or fixed charge, and the layer was put at the interface by hand. The potentials have no explicit long-range electrostatics. PET-MAD's energies favour large dipoles more than r²SCAN's do, so it probably exaggerates differences between layers. The slab's free faces can set its gap. The melt's height is fixed by an assumed volume for each oxide, which the added thickness mostly repeats.", "note": "This is one small glass. Its step scatters from glass to glass by 0.6 to 1.2 V, depending on the layer, so only the mean of many is a prediction. A state's shares are as the DFT code divides it among the atoms, and another division would give other shares.", "zero_of_the_shifts": "The blank only adds HfO₂ to HfO₂, which should shift nothing, yet its vacuum step lies 0.26 ± 0.05 V from that of the stack with no layer, for an unknown cause. So the zero of these shifts is unsure by about that much, and those from the blank were mostly more negative than the measured ones.", "threshold_shift_of_all_cells_V": {"mean": -0.419, "standard_error": 0.08, "cells": 128, "mean_from_the_stack_with_no_layer": -0.154}, "r2SCAN": {"vacuum_step_hafnia_less_silica_eV": 1.666, "slab_gap_eV": 2.031, "highest_filled_state_shares": {"O": 0.95, "Si": 0.0, "Hf": 0.05, "Y": 0.0, "Mo": 0.0}, "lowest_empty_state_shares": {"O": 0.41, "Si": 0.07, "Hf": 0.01, "Y": 0.03, "Mo": 0.47}, "threshold_shift_V": -2.617, "largest_force_left_eV_per_angstrom": 0.601, "dopants": {"Mo": {"effective_coordination_number": 4.21, "oxygen_bond_angstrom": 1.815, "share_of_its_oxygens_on_Si": 0.0, "share_of_its_oxygens_on_Hf": 0.56}, "Y": {"effective_coordination_number": 5.07, "oxygen_bond_angstrom": 2.235, "share_of_its_oxygens_on_Si": 0.27, "share_of_its_oxygens_on_Hf": 0.54}}, "Si_O_Si_bridges": 45, "oxygens_on_one_Si": 5, "O_O_bonds": 0}, "structure_from_the_learned_potentials": {"cell_angstrom": [10.5, 10.5, 29.0], "elements": "O O O O Si O O Si O O O Si O O Si O O Si O O O O O O O O O O Si O Si O Si O O Si O Si O O O O Si O Si O O Si O O Si Si Si O O Si O O O O O Si Si O Si Si O Si Si Si O O O O O O O O O O Hf Hf Hf Hf Hf O Hf O O Hf Hf O O O O O O O O Hf O O O Hf Hf O Hf O O Hf Hf O Hf O O Hf O O O O O O Hf O O Hf Hf Hf O O Hf Hf Hf O Hf O O O O O O O O O Y O O O O Y Y O Mo O Mo O Y O Y O O O O O O Y O", "tags": "01000010101100001000110010110110011101110110101010101000111111100011011021212121222121112212122222112212122111122221211112211211211122221111122111111111111111111111111", "positions_angstrom": [[1.927, 1.31, 7.445], [7.685, 7.299, 9.477], [3.949, 4.829, 5.674], [0.362, 1.265, 5.324], [1.901, 1.433, 5.812], [4.692, 8.739, 5.19], [7.993, 6.606, 12.017], [2.369, 4.428, 5.804], [0.616, 1.409, 11.909], [0.579, 6.617, 7.248], [9.632, 7.724, 15.467], [4.207, 5.334, 12.747], [9.398, 4.539, 7.025], [5.057, 4.369, 7.874], [8.849, 8.543, 5.87], [2.846, 0.21, 5.298], [1.349, 9.372, 12.373], [0.757, 1.27, 8.561], [10.086, 7.746, 5.148], [2.122, 8.178, 5.669], [8.13, 9.305, 14.115], [9.484, 9.761, 11.701], [7.41, 8.107, 5.237], [7.438, 3.297, 8.25], [5.26, 2.8, 9.893], [5.612, 6.641, 6.483], [4.794, 7.873, 9.308], [2.355, 7.295, 10.097], [5.364, 5.053, 6.444], [0.48, 3.916, 11.975], [4.349, 2.658, 11.234], [6.166, 9.104, 7.308], [8.04, 3.655, 6.773], [2.752, 2.773, 10.995], [0.341, 5.418, 9.369], [8.809, 8.413, 9.011], [9.86, 1.13, 7.757], [0.551, 10.344, 11.389], [4.646, 1.139, 11.778], [0.665, 2.615, 9.514], [2.357, 2.89, 5.25], [8.313, 9.874, 9.494], [7.364, 6.286, 10.643], [6.804, 4.389, 5.962], [1.145, 2.706, 11.075], [1.598, 4.3, 7.259], [4.105, 9.053, 11.508], [5.981, 8.136, 6.0], [6.677, 9.85, 11.517], [1.528, 5.65, 5.049], [5.168, 10.265, 11.086], [9.491, 1.085, 6.17], [6.103, 3.844, 9.017], [8.904, 10.156, 5.718], [3.611, 9.394, 7.496], [0.962, 7.053, 5.73], [4.731, 3.883, 12.194], [10.244, 7.99, 9.671], [0.475, 6.53, 11.664], [0.878, 0.069, 9.749], [6.645, 4.994, 10.103], [8.122, 10.487, 11.031], [3.869, 7.643, 10.629], [8.875, 8.168, 7.444], [4.966, 9.235, 8.387], [0.256, 5.11, 7.763], [4.512, 6.454, 11.53], [0.984, 5.317, 12.701], [3.306, 9.262, 5.896], [0.791, 6.829, 10.09], [5.132, 10.429, 9.461], [8.444, 2.309, 5.95], [2.54, 6.574, 23.889], [2.578, 0.219, 20.273], [2.536, 1.325, 23.892], [4.664, 2.823, 14.88], [6.038, 9.014, 23.948], [9.53, 5.443, 20.336], [4.285, 1.364, 21.938], [7.311, 2.239, 15.136], [9.539, 5.203, 22.417], [4.289, 2.618, 23.522], [0.79, 7.866, 23.519], [2.724, 4.232, 18.148], [7.787, 7.867, 23.519], [9.353, 7.927, 19.364], [2.577, 9.362, 18.555], [9.519, 2.78, 20.241], [7.788, 1.367, 21.937], [0.789, 2.616, 23.52], [0.658, 1.439, 19.761], [2.539, 9.015, 23.951], [4.944, 5.637, 14.114], [0.79, 4.088, 22.131], [0.784, 1.366, 21.936], [2.539, 3.766, 23.949], [9.537, 6.571, 23.89], [7.786, 6.616, 21.935], [2.173, 0.44, 15.554], [0.635, 1.502, 16.418], [6.037, 6.573, 23.889], [9.539, 3.762, 23.943], [4.215, 0.331, 18.09], [2.541, 10.453, 22.423], [5.958, 9.568, 18.498], [6.038, 1.324, 23.892], [6.038, 5.203, 22.418], [6.193, 7.965, 19.686], [2.707, 5.427, 20.031], [7.906, 6.828, 19.851], [4.204, 1.661, 19.796], [7.788, 9.34, 22.132], [6.038, 10.453, 22.422], [9.539, 9.011, 23.943], [6.039, 3.765, 23.946], [7.824, 1.484, 19.785], [4.286, 6.614, 21.932], [7.033, 8.6, 16.739], [2.269, 2.696, 16.714], [0.004, 2.512, 18.02], [5.988, 5.419, 20.302], [4.288, 4.088, 22.132], [4.288, 7.865, 23.519], [5.982, 2.69, 20.064], [1.376, 7.975, 17.765], [7.789, 2.618, 23.52], [3.882, 1.452, 16.264], [6.156, 4.164, 18.64], [4.288, 9.338, 22.133], [4.512, 2.927, 17.97], [9.449, 4.112, 18.754], [4.308, 6.816, 19.782], [9.54, 10.453, 22.42], [0.792, 9.339, 22.133], [2.539, 5.202, 22.419], [7.788, 4.089, 22.13], [5.852, 0.143, 20.254], [4.291, 8.202, 17.953], [2.432, 2.714, 19.614], [9.531, 0.27, 20.304], [7.789, 2.968, 18.307], [9.539, 1.321, 23.892], [0.788, 6.614, 21.935], [0.663, 5.178, 18.055], [3.038, 9.578, 14.149], [6.299, 4.668, 16.326], [8.21, 1.508, 11.443], [2.577, 5.283, 12.792], [7.841, 5.479, 18.363], [0.763, 6.89, 19.673], [8.822, 2.512, 13.392], [2.705, 8.077, 20.073], [8.496, 9.099, 15.836], [9.474, 10.446, 16.312], [6.274, 3.638, 14.881], [4.536, 5.516, 18.2], [9.577, 7.757, 13.163], [2.806, 7.739, 15.131], [1.105, 6.587, 16.163], [7.476, 0.247, 18.256], [7.305, 4.168, 13.483], [2.788, 5.323, 16.404], [4.655, 0.002, 15.145], [0.2, 5.833, 13.988], [1.141, 0.26, 18.135], [4.45, 6.596, 16.172], [10.261, 2.269, 14.818]]}, "structure_after_r2SCAN": {"cell_angstrom": [10.5, 10.5, 29.0], "elements": "O O O O Si O O Si O O O Si O O Si O O Si O O O O O O O O O O Si O Si O Si O O Si O Si O O O O Si O Si O O Si O O Si Si Si O O Si O O O O O Si Si O Si Si O Si Si Si O O O O O O O O O O Hf Hf Hf Hf Hf O Hf O O Hf Hf O O O O O O O O Hf O O O Hf Hf O Hf O O Hf Hf O Hf O O Hf O O O O O O Hf O O Hf Hf Hf O O Hf Hf Hf O Hf O O O O O O O O O Y O O O O Y Y O Mo O Mo O Y O Y O O O O O O Y O", "tags": "01000010101100001000110010110110011101110110101010101000111111100011011021212121222121112212122222112212122111122221211112211211211122221111122111111111111111111111111", "positions_angstrom": [[1.927, 1.31, 7.445], [7.735, 7.131, 9.428], [3.949, 4.829, 5.674], [0.362, 1.265, 5.324], [1.901, 1.433, 5.812], [4.692, 8.739, 5.19], [7.862, 6.639, 12.025], [2.369, 4.428, 5.804], [0.501, 1.389, 11.812], [0.579, 6.617, 7.248], [9.626, 7.649, 15.472], [4.143, 5.266, 12.578], [9.398, 4.539, 7.025], [5.057, 4.369, 7.874], [8.849, 8.543, 5.87], [2.846, 0.21, 5.298], [1.441, 9.366, 12.167], [0.757, 1.27, 8.561], [10.086, 7.746, 5.148], [2.122, 8.178, 5.669], [8.078, 9.223, 14.23], [9.467, 9.722, 11.679], [7.41, 8.107, 5.237], [7.438, 3.297, 8.25], [5.229, 2.679, 9.777], [5.612, 6.641, 6.483], [4.786, 7.842, 9.231], [2.328, 7.294, 9.986], [5.364, 5.053, 6.444], [0.473, 3.906, 11.835], [4.311, 2.545, 11.119], [6.166, 9.104, 7.308], [8.04, 3.655, 6.773], [2.716, 2.583, 10.864], [0.325, 5.422, 9.354], [8.786, 8.329, 9.014], [9.86, 1.13, 7.757], [0.52, 10.311, 11.316], [4.656, 1.077, 11.735], [0.621, 2.632, 9.451], [2.357, 2.89, 5.25], [8.24, 9.764, 9.472], [7.338, 6.198, 10.646], [6.804, 4.389, 5.962], [1.118, 2.663, 11.008], [1.598, 4.3, 7.259], [4.122, 8.986, 11.431], [5.981, 8.136, 6.0], [6.684, 9.758, 11.525], [1.528, 5.65, 5.049], [5.198, 10.205, 11.086], [9.491, 1.085, 6.17], [6.084, 3.79, 9.012], [8.904, 10.156, 5.718], [3.611, 9.394, 7.496], [0.962, 7.053, 5.73], [4.63, 3.842, 11.973], [10.242, 7.993, 9.639], [0.456, 6.546, 11.638], [0.867, 0.058, 9.682], [6.599, 4.918, 10.104], [8.102, 10.413, 10.987], [3.834, 7.609, 10.53], [8.875, 8.168, 7.444], [4.966, 9.235, 8.387], [0.256, 5.11, 7.763], [4.431, 6.383, 11.373], [0.927, 5.287, 12.62], [3.306, 9.262, 5.896], [0.769, 6.837, 10.082], [5.162, 10.401, 9.46], [8.444, 2.309, 5.95], [2.661, 6.314, 23.383], [2.703, -0.007, 19.798], [2.657, 1.065, 23.386], [4.732, 2.68, 14.444], [6.159, 8.754, 23.442], [9.622, 5.224, 19.829], [4.406, 1.104, 21.432], [7.376, 2.162, 14.798], [9.66, 4.943, 21.912], [4.41, 2.358, 23.016], [0.91, 7.606, 23.014], [2.804, 4.04, 17.692], [7.908, 7.607, 23.013], [9.36, 7.685, 18.756], [2.672, 9.154, 18.143], [9.588, 2.526, 19.769], [7.908, 1.107, 21.431], [0.91, 2.356, 23.014], [0.808, 1.234, 19.298], [2.66, 8.755, 23.445], [5.061, 5.536, 13.825], [0.911, 3.828, 21.626], [0.905, 1.106, 21.43], [2.66, 3.506, 23.443], [9.658, 6.311, 23.384], [7.907, 6.356, 21.429], [2.293, 0.304, 15.09], [0.765, 1.344, 15.981], [6.158, 6.313, 23.384], [9.66, 3.502, 23.437], [4.326, 0.075, 17.635], [2.662, 10.193, 21.917], [5.996, 9.212, 17.977], [6.159, 1.064, 23.386], [6.159, 4.943, 21.913], [6.241, 7.696, 19.236], [2.774, 5.197, 19.569], [7.97, 6.55, 19.343], [4.345, 1.426, 19.318], [7.909, 9.08, 21.626], [6.159, 10.193, 21.916], [9.66, 8.751, 23.437], [6.16, 3.505, 23.44], [7.977, 1.164, 19.267], [4.407, 6.354, 21.427], [6.879, 8.123, 16.378], [2.413, 2.533, 16.264], [0.203, 2.349, 17.602], [6.113, 5.165, 19.806], [4.409, 3.828, 21.626], [4.409, 7.605, 23.014], [6.109, 2.443, 19.592], [1.44, 7.806, 17.387], [7.91, 2.358, 23.014], [4.001, 1.278, 15.855], [6.265, 3.893, 18.173], [4.409, 9.078, 21.627], [4.668, 2.657, 17.468], [9.54, 3.864, 18.29], [4.369, 6.564, 19.353], [9.661, 10.193, 21.914], [0.913, 9.079, 21.627], [2.66, 4.942, 21.914], [7.909, 3.829, 21.625], [6.135, -0.086, 19.664], [4.326, 7.962, 17.533], [2.6, 2.479, 19.14], [9.646, 0.016, 19.737], [7.905, 2.631, 17.808], [9.66, 1.061, 23.386], [0.908, 6.354, 21.429], [0.768, 4.974, 17.612], [3.174, 9.382, 13.802], [6.363, 4.535, 15.923], [8.164, 1.452, 11.243], [2.523, 5.239, 12.714], [7.937, 5.173, 17.875], [0.819, 6.686, 19.224], [8.887, 2.438, 13.16], [2.792, 7.847, 19.648], [8.496, 9.05, 15.97], [9.648, 10.402, 15.954], [6.312, 3.53, 14.48], [4.624, 5.259, 17.776], [9.38, 7.709, 13.295], [2.898, 7.551, 14.752], [1.18, 6.407, 15.839], [7.686, -0.24, 17.492], [7.348, 4.049, 13.08], [2.891, 5.157, 15.979], [4.81, -0.158, 14.746], [0.042, 5.686, 13.879], [1.304, 0.09, 17.671], [4.575, 6.454, 15.837], [10.395, 2.318, 14.502]]}, "run_times": ["melt and quench of 2 cells with the learned potential PET-MAD, 64 runs (167 atoms): 3,238 to 5,527 s each on 4 vCPUs (AMD EPYC, Intel Xeon).", "r²SCAN relaxation, 128 runs (167 atoms): 131 to 953 s each on 16 vCPUs (AMD EPYC, Intel Xeon).", "HSE06 single point, 4 runs (167 atoms): 482 to 805 s each on 16 vCPUs (AMD EPYC, Intel Xeon)."]}